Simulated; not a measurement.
{"title": "Mo dissolved in RhAl", "series": ["Guests in RhAl, on the Al site", "Guests in RhAl, on the Rh site", "Mo in intermetallic compounds, on a host atom's site"], "method": "Plane-wave PAW DFT in our DFT code, in a neutral periodic cell of the ideal crystal, of fixed size, at 0 K, with no zero-point energy or spin–orbit coupling. The learned potential PET-OMat-S 1.0 proposed starting structures, and gives none of the values. r²SCAN relaxed them with quicker settings: a 2×2×2 k-mesh, a smearing of 0.2 eV, coarser grids, larger cores for a host's late metals, and plane waves that fade out around 390 eV. r²SCAN's energies are single points at those structures, on a 8×8×8 mesh (interpolated from a coarser one) with that cutoff at 450 eV and a search for lower electronic and magnetic states, and are extrapolated from a smearing of 0.1 eV to none. PBEsol, RPBE and optB86b-vdW gave single points on the coarse mesh, with spin only where r²SCAN has moments and with those structures stretched to each one's own lattice, and take r²SCAN's correction for the mesh.", "definitions": "A solution energy is that of putting one guest atom in the crystal, and is positive where that costs energy. The guest comes from body-centred cubic Mo. A removed host atom goes to a reservoir at either of two limits. Each is where the host meets that pure element (face-centred cubic Rh; face-centred cubic Al) or, if that comes first, where the other element's vacancies cost nothing. Each method has its own limits, which are named as in r²SCAN. These are outer bounds, which ignore antisites, the host's other compounds and any that the guest would form. A relaxation volume is by how much the defect would swell a free crystal, from the cell's pressure. The strain energy is roughly what that swelling would take off the solution energy, and hasn't been taken off. A route's highest saddle includes the making of any vacancy, and so is its activation energy in equilibrium, along its easiest direction. Routes and sites that aren't listed aren't compared, and may be lower.", "known_errors": "These solution energies haven't been checked against measurements. In compounds, activation energies were on average 51% off the measured ones, and 9 of 10 were too high. That misses our mark for the values. In tests, a final mesh 1.6 times as dense moved 9 solution energies by 0.03 eV on average (0.9% of their size, and 0.06 eV at most). Cells of twice the size moved 15 solution energies by 0.05 eV on average (1.4% of their size, and 0.19 eV at most). VASP in our DFT code's place moved 9 solution energies by 0.01 eV on average (0.3% of their size, and 0.03 eV at most).", "host": {"name": "RhAl", "structure": "CsCl type", "space_group": "Pm-3m (221)", "r²SCAN lattice constants, Å": [2.979, 2.979, 2.979], "r²SCAN bulk modulus, GPa": 213, "supercell": "108 sites, at least 12.64 Å from their images", "formation energy, eV per atom": {"r²SCAN": -1.16, "PBEsol": -1.09, "RPBE": -1.06, "optB86b-vdW": -1.07}, "r²SCAN mean Bader charges, e": {"Rh": -2.15, "Al": 2.15}, "r²SCAN chemical potentials, in eV from the pure elements'": {"Rh-rich (where Al vacancies cost nothing)": {"Rh": -0.2, "Al": -2.13}, "Al-rich (where Rh vacancies cost nothing)": {"Rh": -1.98, "Al": -0.34}}}, "sites": {"on the Rh site": {"solution energy, eV": {"against pure Rh": {"r²SCAN": 2.25, "PBEsol": 2.16, "RPBE": 2.05, "optB86b-vdW": 2.06}, "Rh-rich (where Al vacancies cost nothing)": {"r²SCAN": 2.05, "PBEsol": 2.16, "RPBE": 1.82, "optB86b-vdW": 1.94}, "Al-rich (where Rh vacancies cost nothing)": {"r²SCAN": 0.26, "PBEsol": 0.23, "RPBE": 0.23, "optB86b-vdW": 0.21}}, "agreement": "r²SCAN, PBEsol, RPBE and optB86b-vdW put its value against pure Rh from 2.05 to 2.25 eV, a spread of 9% of r²SCAN's value.", "in r²SCAN": {"guest's nearest atoms' distances, Å": {"Al": [2.57, 2.57, 2.57, 2.57, 2.57, 2.57, 2.57, 2.57], "Rh": [3.04, 3.04, 3.04, 3.04, 3.04, 3.04]}, "guest's Bader charge, e": -2.2, "guest's Bader volume, Å³": 23.1, "guest's moment, μB": 0.0, "relaxation volume, Å³": 3.2, "those distances in the perfect crystal, Å": {"Al": [2.58, 2.58, 2.58, 2.58, 2.58, 2.58, 2.58, 2.58], "Rh": [2.98, 2.98, 2.98, 2.98, 2.98, 2.98]}, "guest's distance from the site, Å": 0.0, "largest move of a host atom, Å": 0.06, "strain energy of the fixed cell, eV": 0.0, "atoms around the guest (x y z from it, Å)": "Al -1.49 -1.48 -1.48; Al 1.49 -1.48 -1.48; Al -1.49 -1.49 1.48; Al 1.49 -1.48 1.48; Al -1.49 1.49 1.48; Al 1.49 1.49 1.48; Al -1.49 1.49 -1.48; Al 1.49 1.49 -1.48; Rh 0.00 0.00 3.04; Rh 0.00 0.00 -3.04; Rh 0.00 -3.04 0.00; Rh -3.04 0.00 0.00; Rh 0.00 3.04 0.00; Rh 3.04 0.00 0.00"}}, "on the Al site": {"solution energy, eV": {"against pure Al": {"r²SCAN": 3.67, "PBEsol": 3.69, "RPBE": 3.43, "optB86b-vdW": 3.6}, "Rh-rich (where Al vacancies cost nothing)": {"r²SCAN": 1.54, "PBEsol": 1.52, "RPBE": 1.54, "optB86b-vdW": 1.58}, "Al-rich (where Rh vacancies cost nothing)": {"r²SCAN": 3.32, "PBEsol": 3.45, "RPBE": 3.12, "optB86b-vdW": 3.31}}, "agreement": "r²SCAN, PBEsol, RPBE and optB86b-vdW put its value against pure Al from 3.43 to 3.69 eV, a spread of 7% of r²SCAN's value.", "in r²SCAN": {"guest's nearest atoms' distances, Å": {"Rh": [2.63, 2.63, 2.64, 2.64, 2.64, 2.64, 2.64, 2.64], "Al": [2.96, 2.96, 2.97, 2.97, 2.97, 2.97]}, "guest's Bader charge, e": 0.7, "guest's Bader volume, Å³": 13.4, "guest's moment, μB": 1.49, "relaxation volume, Å³": 6.0, "those distances in the perfect crystal, Å": {"Rh": [2.58, 2.58, 2.58, 2.58, 2.58, 2.58, 2.58, 2.58], "Al": [2.98, 2.98, 2.98, 2.98, 2.98, 2.98]}, "guest's distance from the site, Å": 0.0, "largest move of a host atom, Å": 0.06, "strain energy of the fixed cell, eV": 0.02, "atoms around the guest (x y z from it, Å)": "Rh -1.52 -1.52 1.52; Rh -1.52 -1.52 -1.52; Rh -1.52 1.52 -1.52; Rh -1.52 1.52 1.52; Rh 1.52 -1.52 -1.52; Rh 1.52 1.52 -1.52; Rh 1.52 -1.52 1.52; Rh 1.52 1.52 1.52; Al 0.00 0.00 -2.96; Al 0.00 0.00 2.96; Al -2.97 0.00 0.00; Al 0.00 -2.97 0.00; Al 0.00 2.97 0.00; Al 2.97 0.00 0.00"}}}, "compared": {"Rh-rich (where Al vacancies cost nothing)": {"lowest of these sites": {"r²SCAN": "Al site", "PBEsol": "Al site", "RPBE": "Al site", "optB86b-vdW": "Al site"}, "each route's highest saddle over the guest on its lowest site, or in a pair with a vacancy where that lies lower, eV": {"by Rh vacancies": {"r²SCAN": 5.91, "PBEsol": 6.14, "RPBE": 5.18, "optB86b-vdW": 5.57}, "by Al vacancies": {"r²SCAN": 3.12, "PBEsol": 3.08, "RPBE": 2.79, "optB86b-vdW": 2.92}}, "such a pair's depth under the lowest site, with its vacancy paid for and with no clusters, eV": {"on Al sites": {"r²SCAN": 0.06, "PBEsol": 0.05, "RPBE": 0.04, "optB86b-vdW": 0.07}}, "lowest of these routes": {"r²SCAN": "by Al vacancies", "PBEsol": "by Al vacancies", "RPBE": "by Al vacancies", "optB86b-vdW": "by Al vacancies"}}, "Al-rich (where Rh vacancies cost nothing)": {"lowest of these sites": {"r²SCAN": "Rh site", "PBEsol": "Rh site", "RPBE": "Rh site", "optB86b-vdW": "Rh site"}, "each route's highest saddle over the guest on its lowest site, eV": {"by Rh vacancies": {"r²SCAN": 3.57, "PBEsol": 3.51, "RPBE": 3.27, "optB86b-vdW": 3.4}, "by Al vacancies": {"r²SCAN": 7.91, "PBEsol": 8.19, "RPBE": 7.22, "optB86b-vdW": 7.68}}, "lowest of these routes": {"r²SCAN": "by Rh vacancies", "PBEsol": "by Rh vacancies", "RPBE": "by Rh vacancies", "optB86b-vdW": "by Rh vacancies"}}}, "run_times": ["r²SCAN relaxation of the perfect supercell, in our DFT code (108 atoms): 87 s on 16 vCPUs (AMD EPYC).", "r²SCAN single points at the full cutoff, on the fine mesh with a search for lower electronic states, and on the coarse mesh, in our DFT code, 3 runs (108 atoms): 31 to 53 s each on one H100.", "single points in PBEsol, RPBE, optB86b-vdW, in our DFT code, 3 runs (108 atoms): 11 to 27 s each on one H100.", "relaxations of a reference crystal or molecule in each functional, in our DFT code, 8 runs (1 to 2 atoms): 5 to 16 s each on 8 vCPUs (AMD EPYC).", "a search for single sites' forms with the learned potential PET-OMat-S 1.0, which only proposes structures, 2 runs (108 atoms): 52 to 54 s each on 4 vCPUs (AMD EPYC).", "r²SCAN relaxations of one site, in our DFT code, 2 runs (108 atoms): 93 to 129 s each on 8 vCPUs (AMD EPYC)."]}